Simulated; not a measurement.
{"formula": "KLiZnH4", "space_group": "P6_3", "property": "orbital make-up of the electronic states", "method": {"name": "r²SCAN, with Löwdin's projections of the states", "program": "our DFT code", "known_error": "In our tests on 61 crystals, our DFT code and VASP agreed within 0.05 eV on a centre and 1 point on a share nine times in ten, but another choice of orbitals often changes a share by 10 to 60% of itself, and typically moves a centre by 0.1 eV, or by 0.3 for an early metal's d and 0.7 for a metal's p."}, "notes": ["Our DFT code projects the states on free atoms' orbitals, made orthogonal by Löwdin's method, and our own script averages over energy, so counts and shares are approximate.", "A shell's centre is the mean energy of the middle 80% of its filled states, over all its element's atoms, and its marks are the means around their 10% and 90% points. Its count includes its share of the bonds, so a formally empty shell has one too.", "In our tests against measurement (in arXiv:1505.05245 and arXiv:2007.11150), r²SCAN put the d states of Zn and Cd 1.6 to 3.2 eV too high.", "Energies are from the valence-band top, and states are counted down to −12 eV, or −17 for K 3p and Zn 3d. A shell may have gaps between its marks, so its centre is a mean and needn't be a level. Weight in a distant band can pull a mark far out, and the centre too.", "The shares of the highest filled and the lowest empty state are means over any states that are degenerate with them. Those within 0.3 eV can differ, since a flatter band nearby can outweigh that state.", "The remaining notes are on the crystal's structure and ground state.", "The gap in r²SCAN is typically 20 to 30% too narrow, by our tests."], "caution": "Some of these results are doubtful; see the notes after them.", "structure": {"cell": {"a": 5.119, "c": 8.737}, "sites": [["K", "2a", 0, 0, 0], ["Li", "2b", "1/3", "2/3", 0.2018], ["Zn", "2b", "1/3", "2/3", 0.8017], ["H", "2b", "1/3", "2/3", 0.99], ["H", "6c", 0.0302, 0.6683, 0.7467]], "relaxed_in": "r²SCAN", "starting_structure": "a calculated one, made by putting other elements into a structure from the Materials Project or the Crystallography Open Database and relaxing it with the learned potential PET-OMat"}, "values": {"filled_shells": {"K 3p": {"electrons_per_atom": 6.0, "centre_eV": -12.36, "lower_mark_eV": -12.4, "upper_mark_eV": -12.3}, "Zn 3d": {"electrons_per_atom": 10.0, "centre_eV": -4.89, "lower_mark_eV": -5.1, "upper_mark_eV": -3.9}, "H 1s": {"electrons_per_atom": 1.6, "centre_eV": -1.5, "lower_mark_eV": -4.8, "upper_mark_eV": -0.2}}, "shares_within_0.3_eV_of_the_valence_band_top_percent": {"H 1s": 85, "Zn 3d": 8, "the rest": 6}, "shares_within_0.3_eV_of_the_conduction_band_bottom_percent": {"H 1s": 8, "Zn 3d": 1, "the rest": 92}, "shares_of_the_highest_filled_state_percent": {"H 1s": 87, "Zn 3d": 8, "the rest": 4}, "shares_of_the_lowest_empty_state_percent": {"H 1s": 7, "Zn 3d": 1, "the rest": 92}}, "ground_state": {"method": "r²SCAN", "program": "our DFT code", "energy_above_hull_meV_per_atom": 0, "magnetic_order": "none"}, "notes_on_the_results": {"notes": ["The highest energy at which K 3p holds most of the states is −12.25 eV, and the next band begins 7.00 eV above that.", "The rest of the states lies in shells that aren't named, such as most elements' outer s, or in no orbital, as between the atoms. At the conduction-band bottom it is so large that the named shells are a poor description. Most metals' empty p shells aren't projected on, so their neighbours' counts and shares take in part of that weight."]}, "run_times": {"this_property": ["Our DFT code, r²SCAN single point with density of states (14 atoms, 108 k-points, 1,183-point k-mesh for the density of states): 10 s on 16 vCPUs (AMD EPYC)."]}}